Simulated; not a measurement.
{"formula": "CrH", "space_group": "P6_3/mmc", "property": "relaxed structure and ground state", "method": {"name": "PBE0", "program": "dft", "in_general": "The crystal is relaxed with density functional theory in a plane-wave PAW code, using PBE0, a hybrid functional with a quarter of exact exchange, with spin. DFT starts from a learned potential's guess (PET-MAD or PET-OMat) where that lies near the starting structure, and from the starting structure too where the guess goes far. A few collinear magnetic orders are tried wherever a moment survives, and the relaxation keeps the starting symmetry unless such an order lowers it. All this is at 0 K, for perfectly ordered crystals, without zero-point energy, spin–orbit coupling, a Hubbard U or long-range dispersion forces. Here r²SCAN relaxes each crystal first and searches its magnetic orders. PBE0 then relaxes it again on a coarser k-mesh, and its energy is corrected to the usual mesh by the change that r²SCAN shows between the two. In HSE06, where we tested it, that leaves an error of about 2 meV per atom in an insulator, and up to 20 in a metal. Where both functionals give a crystal no moments and a gap of over 0.15 eV, and r²SCAN shows that the coarser mesh displaces its structure, that is corrected in the same way."}, "notes": ["PBE0 began from r²SCAN's result, and ran on a coarser k-mesh. Its energy is corrected to the usual mesh by the change that r²SCAN shows between the two, which in a metal leaves it uncertain by 5 to 20 meV per atom."], "values": {"volume_Å3_per_atom": 8.78, "density_g_per_cm3": 5.01, "formation_energy_eV_per_atom": 0.012, "band_gap_eV": 0.0, "magnetic_order": "antiferromagnetic", "net_spin_moment_μB_per_formula_unit": 0.0, "largest_atomic_spin_moment_μB": 3.09}, "structure": {"cell": {"a": 2.923, "c": 4.742}, "sites": [["Cr", "2c", "1/3", "2/3", 0.25], ["H", "2a", 0, 0, 0]], "relaxed_in": "PBE0", "starting_structure": "a calculated one from the Alexandria database", "before_relaxation": {"space_group": "P6_3/mmc", "cell": {"a": 2.67, "c": 4.35}, "sites": [["Cr", "2c", "1/3", "2/3", 0.25], ["H", "2a", 0, 0, 0]]}}, "notes_on_the_results": {"notes": ["Relaxed CrH: space group P6_3/mmc, 4 atoms in the primitive cell, 8.78 Å³ per atom, 5.01 g/cm³", "Neighbours: Cr has 6 H at 2.06 Å and 12 Cr (6 at 2.91 and 6 at 2.92 Å) [distorted CrH₆ trigonal prism]. H has 6 Cr at 2.06 Å.", "Formation energy: 0.012 eV per atom, from antiferromagnetic bcc Cr (space group Im-3m) and H₂ molecules.", "Magnetism: antiferromagnetic, with no net moment. Spins are opposed in 2/3 of the Cr–Cr pairs at 2.92 Å and in none at 4.13 Å. The spins form alternating (110) layers, 1.5 Å apart. The moments within atomic spheres, whose radii are about 0.4 of each atom's shortest bond and so grow with it, are Cr ±3.08 μB. r²SCAN searched the magnetic orders from 22 collinear starts, and its best with opposed spins was then relaxed in PBE0, as were parallel spins. In PBE0 it lies 620 meV per Cr below them, give or take 40 on these k-meshes. In r²SCAN itself, the best order with opposed spins lies 186 meV per Cr below parallel spins.", "This order strains the crystal by up to 1.0% and shifts atoms by up to 0.04 Å, which is averaged out in the structure above. Before that averaging, Cr has 6 H (2 at 2.04 and 4 at 2.07 Å).", "r²SCAN had relaxed the crystal to 7.78 Å³ per atom.", "Band gap (PBE0): none, so it is a metal. The run keeps the crystal's symmetry, so it would miss a gap that needs orbitals or charges to order."]}, "run_times": {"this_calculation": ["r²SCAN single point, 24 runs: from 3 s (4 atoms, 486 k-points, spin-polarised) to 27 s (8 atoms, 504 k-points, spin-polarised) on 4 vCPUs, summing to 2.2 min.", "r²SCAN single point, 10 runs (spin-polarised): from 3 s (8 atoms, 784 k-points, light settings) to 33 s (8 atoms, 1,176 k-points) on 16 vCPUs, summing to 1.8 min.", "r²SCAN relaxation (4 atoms, 1,764 k-points, 6 steps): 4 s on 4 vCPUs (AMD EPYC).", "r²SCAN relaxation, 6 runs: from 4 s (8 atoms, 600 k-points, spin-polarised, 4 steps) to 29 s (8 atoms, 768 k-points, spin-polarised, 14 steps) on 16 vCPUs, summing to 82 s.", "r²SCAN single point (16 atoms, 384 k-points, spin-polarised, light settings): 33 s on 16 vCPUs (AMD EPYC).", "PBE0 single point, 4 runs (8 atoms, 504 k-points, spin-polarised): 4.0 to 64 min each on 16 vCPUs (AMD EPYC), summing to 96 min.", "PBEsol+U single point, 4 runs (8 atoms, 54 k-points, spin-polarised): 3 s each on 4 vCPUs (AMD EPYC), summing to 12 s.", "PBEsol+U search for the lowest filling of the orbitals, 2 runs (8 atoms, 54 k-points, spin-polarised, light settings): 3 s each on 4 vCPUs (AMD EPYC).", "PBE0 single point, with its SCF unconverged (8 atoms, 504 k-points, spin-polarised): 56 min on 16 vCPUs (AMD EPYC).", "PBE0 relaxation, 3 runs (8 atoms, spin-polarised, 6 steps): from 8.0 min (160 k-points) to 59 min (504 k-points) on 16 vCPUs (AMD EPYC), summing to 77 min.", "Together these used 62 vCPU-hours."]}}